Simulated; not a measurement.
{"formula": "AgAsO2", "space_group": "C2", "property": "phonon spectrum", "method": {"name": "harmonic phonons by finite displacements in r²SCAN", "program": "The DFT code for the forces and phonopy 4.13 for the dynamical matrices, with our own scripts for the force constants, their interpolation and the sums", "known_error": "In our tests of r²SCAN on insulators without moments, the highest optical frequency at Γ, without any longitudinal shift, was typically 1.3% from the measured one (91 crystals) and the entropy at 298 K 1.2% (62), with nine in ten within about 6 and 4%, but one soft polar mode was 30% too low. Those tests had phonopy's usual interpolation, and not this one, which hasn't been tested against measurement. It's least sure for the softest sound waves, which it can make too stiff or too soft, and so for the displacements, above all in layers, chains or molecules."}, "notes": ["The force constants are from frozen waves at 6 distinct wavevectors, on a superlattice that is at least 9 Å across.", "The LO–TO splitting is from Born charges and ε∞ found by perturbation theory with r²SCAN.", "The optical frequencies at Γ are without the shift of the longitudinal modes.", "On a superlattice under 10 Å across the displacements may be off by 5% or more, since it has few of the long waves on which they rest.", "The sums over the modes are given whether or not the crystal survives to each temperature, and leave out anharmonicity and thermal expansion.", "An instability between the calculated wavevectors could be missed, as could a weak one to a uniform strain.", "The Debye temperature is that of a Debye spectrum with the same mean frequency, and can lie far from the usual one, which rests on the sound waves.", "Wavevectors q are in the reciprocal axes of the conventional cell.", "The remaining notes are on the crystal's structure and ground state.", "r²SCAN puts Cu's and Ag's filled d levels too high, so such a compound's gap is typically 0.8 to 1.5 eV too narrow, and can close."], "structure": {"cell": {"a": 9.373, "b": 4.515, "c": 6.743, "beta": 110.75}, "sites": [["Ag", "4c", 0.1142, 0, 0.3272], ["As", "4c", 0.1657, 0.9406, 0.8324], ["O", "4c", 0.2131, 0.5579, 0.9033], ["O", "4c", 0.2255, 0.4964, 0.3197]], "relaxed_in": "r²SCAN", "starting_structure": "a calculated one from the Materials Project"}, "values": {"has_imaginary_modes": false, "highest_frequency_cm-1": 814, "optical_frequencies_at_gamma_cm-1": [52, 60, 72, 98, 117, 150, 153, 174, 215, 226, 230, 318, 323, 360, 383, 449, 548, 598, 678, 772, 775], "highest_longitudinal_frequency_at_gamma_cm-1": 810, "frequencies_at_zone_boundary_cm-1": {"q = (1, 0, 0)": [29, 34, 59, 68, 75, 87, 116, 118, 156, 158, 162, 191, 233, 240, 300, 320, 352, 422, 452, 537, 597, 670, 794, 802], "q = (0, 0, 1/2)": [33, 39, 44, 55, 78, 78, 79, 103, 161, 170, 184, 186, 220, 252, 307, 331, 368, 393, 449, 568, 598, 760, 767, 780], "q = (1/2, 1/2, 0)": [42, 54, 62, 70, 74, 90, 109, 132, 139, 154, 172, 192, 232, 239, 305, 309, 375, 406, 492, 497, 665, 679, 781, 787], "q = (1, 0, 1/2)": [43, 55, 58, 76, 81, 84, 120, 122, 142, 157, 174, 207, 223, 230, 301, 326, 370, 399, 456, 537, 597, 686, 775, 814], "q = (1/2, 1/2, 1/2)": [48, 53, 58, 68, 74, 87, 104, 123, 126, 148, 160, 179, 236, 248, 319, 325, 373, 387, 492, 502, 663, 679, 778, 791]}, "dispersion_cm-1": {"(ζ, 0, 0)": {"ζ = 0": [0, 0, 0, 52, 61, 72, 98, 119, 151, 153, 174, 218, 227, 230, 318, 323, 360, 421, 449, 555, 598, 679, 775, 803], "ζ = 1/4*": [14, 15, 39, 55, 61, 74, 97, 119, 148, 157, 172, 217, 223, 234, 315, 323, 358, 421, 450, 552, 597, 678, 778, 802], "ζ = 1/2*": [25, 27, 58, 62, 72, 81, 96, 117, 148, 160, 167, 207, 227, 237, 309, 322, 355, 422, 451, 547, 597, 675, 785, 802], "ζ = 3/4*": [29, 32, 59, 66, 78, 85, 107, 118, 152, 160, 163, 196, 231, 240, 302, 321, 353, 422, 452, 540, 597, 671, 792, 802], "ζ = 1": [29, 34, 59, 68, 75, 87, 116, 118, 156, 158, 162, 191, 233, 240, 300, 320, 352, 422, 452, 537, 597, 670, 794, 802]}, "(0, ζ, 0)": {"ζ = 0": [0, 0, 0, 55, 60, 80, 98, 117, 150, 154, 187, 215, 226, 230, 318, 346, 364, 383, 467, 548, 678, 697, 772, 777], "ζ = 1/4*": [30, 41, 48, 65, 67, 96, 98, 119, 142, 154, 178, 210, 229, 229, 316, 322, 383, 384, 475, 529, 676, 691, 776, 780], "ζ = 1/2*": [53, 55, 68, 70, 75, 87, 116, 120, 141, 150, 175, 193, 235, 236, 307, 307, 379, 403, 493, 497, 664, 683, 783, 784], "ζ = 3/4*": [44, 46, 59, 75, 80, 89, 114, 118, 150, 152, 171, 185, 236, 241, 305, 310, 364, 417, 467, 520, 627, 675, 789, 794], "ζ = 1": [29, 34, 59, 68, 75, 87, 116, 118, 156, 158, 162, 191, 233, 240, 300, 320, 352, 422, 452, 537, 597, 670, 794, 802]}, "(0, 0, ζ)": {"ζ = 0": [0, 0, 0, 52, 60, 72, 98, 124, 153, 153, 174, 223, 230, 236, 319, 323, 360, 395, 449, 568, 598, 759, 773, 775], "ζ = 1/8*": [12, 13, 25, 52, 60, 73, 96, 123, 151, 156, 175, 221, 224, 241, 316, 326, 361, 395, 449, 568, 598, 759, 771, 776], "ζ = 1/4*": [22, 24, 47, 51, 58, 75, 90, 118, 154, 160, 178, 211, 222, 246, 312, 328, 364, 394, 449, 568, 598, 759, 769, 778], "ζ = 3/8*": [30, 33, 47, 56, 68, 77, 83, 109, 159, 165, 180, 197, 220, 250, 308, 330, 367, 393, 449, 568, 598, 759, 767, 780], "ζ = 1/2": [33, 39, 44, 55, 78, 78, 79, 103, 161, 170, 184, 186, 220, 252, 307, 331, 368, 393, 449, 568, 598, 760, 767, 780]}}, "density_of_states": {"bin_width_cm-1": 50, "percent_of_modes": [7, 20, 11, 12, 9, 0, 8, 6, 2, 4, 3, 1, 2, 5, 1, 7, 1]}, "mean_frequency_cm-1": 292, "mean_frequency_by_element_cm-1": {"Ag": 87, "As": 247, "O": 418}, "debye_temperature_of_the_mean_frequency_K": 561, "widest_gap_cm-1": 44, "branch_groups": [{"branches": 14, "range_cm-1": [0, 255], "kinetic_energy_percent": {"Ag": 42, "As": 31, "O": 27}}, {"branches": 4, "range_cm-1": [299, 423], "kinetic_energy_percent": {"O": 82, "As": 17}}, {"branches": 2, "range_cm-1": [449, 570], "kinetic_energy_percent": {"O": 74, "As": 26}}, {"branches": 2, "range_cm-1": [597, 760], "kinetic_energy_percent": {"O": 89, "As": 11}}, {"branches": 2, "range_cm-1": [767, 814], "kinetic_energy_percent": {"O": 86, "As": 14}}], "zero_point_energy_meV_per_atom": 54.4, "vibrational_free_energy_meV_per_atom": {"50 K": 54, "100 K": 50, "200 K": 33, "298 K": 8, "600 K": -108, "1000 K": -317}, "vibrational_entropy_J_per_K_mol_atoms": {"50 K": 4.4, "100 K": 10.8, "200 K": 20.9, "298 K": 28.5, "600 K": 43.9, "1000 K": 56.2}, "isochoric_heat_capacity_J_per_K_mol_atoms": {"50 K": 6.7, "100 K": 11.8, "200 K": 17.4, "298 K": 20.3, "600 K": 23.4, "1000 K": 24.4}, "isochoric_specific_heat_at_298_K_J_per_g_K": 0.378, "mean_on_site_force_constant_N_per_m": {"Ag": 66, "As": 434, "O": 215}, "rms_displacement_along_one_axis_at_298_K_Å": {"Ag": 0.139, "As": 0.101, "O": 0.123}, "rms_displacement_along_one_axis_at_0_K_Å": {"Ag": 0.049, "As": 0.041, "O": 0.064}, "rms_displacement_by_axis_at_298_K_Å": {"Ag": {"a": 0.118, "b": 0.164, "c": 0.136}, "As": {"a": 0.102, "b": 0.101, "c": 0.103}, "O": {"a": 0.141, "b": 0.114, "c": 0.117}}}, "ground_state": {"method": "r²SCAN", "program": "dft", "energy_above_hull_meV_per_atom": 53, "magnetic_order": "none"}, "notes_on_the_results": {"notes": ["For the interpolation, each force constant, apart from the dipoles' part, which is summed by Ewald's method, is shared among its pair's periodic images, with weights that fall as the seventh power of their distance, and the shares are then adjusted to meet Born and Huang's conditions of rotational invariance and zero stress. That leaves the modes at the superlattice's own wavevectors as they were calculated.", "The zone's boundary is listed only where a wave doubles the cell. The softest mode there has 66% of its kinetic energy on Ag, 20% on As and 14% on O, and moves the atoms mostly along c. Ag moves furthest.", "The dispersion's lines are in the reciprocal axes of the conventional cell, and run from Γ up to the wave that doubles the primitive cell. A point with * is interpolated, which is least sure for the lowest branches, and can make a real mode imaginary, or an imaginary one real. At ζ = 0 the longitudinal modes have their shift for that direction. On a superlattice under 10 Å across, a low mode with * can be off by half or more, as one was in our test of HfVGe."]}, "run_times": {"this_property": ["r²SCAN single point, 111 runs: from 11 s (8 atoms, 120 k-points) to 31 s (16 atoms, 60 k-points) on 4 vCPUs (AMD EPYC), summing to 44 min.", "r²SCAN DFPT permittivity and Born charges with their ground state (8 atoms, 120 k-points, further k-points of its own for the field's response): 18 s on 4 vCPUs (AMD EPYC 9R45).", "phonopy, phonon spectrum and thermal properties from given force constants (8 atoms): 4 s on 4 vCPUs (AMD EPYC).", "phonopy, phonon spectrum and thermal properties from given force constants (8 atoms): 18 s on 1 vCPU (Intel Xeon).", "phonopy, phonon density of states from given force constants (8 atoms): 7 s on 1 vCPU (Intel Xeon).", "phonopy, phonon dispersion from given force constants (8 atoms): 1 s on 1 vCPU (Intel Xeon).", "Together these used 3.0 vCPU-hours."]}}